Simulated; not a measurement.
{"formula": "C12H15Cl2NO2S", "space_group": "Cc", "property": "electric field gradients and quadrupole couplings", "method": {"name": "r²SCAN+rVV10", "program": "dft", "known_error": "In our tests on 74 crystals, 83 quadrupole couplings of various elements lay typically 10% from the measured ones, and within 25% four times in five, though small ones can be far off."}, "notes": ["The gradients are for atoms at rest. Vzz is the tensor's principal value of largest size. A coupling is the size of eQVzz/h, for the isotope's tabulated quadrupole moment Q (Stone, IAEA, INDC(NDS)-0833, 2021). A site's number counts its element's sites in the structure's order.", "Our tests had no ²H, and no ¹⁴N in a molecule. Where water or a CH₃, NH₃ or NH₄ group turns, a measured coupling is an average, and can be far smaller.", "The remaining notes are on the crystal's structure and ground state.", "In a crystal of molecules, the gap in r²SCAN+rVV10 was typically 35 to 45% narrower than by G₀W₀ in our tests."], "caution": "Some of these results are doubtful; see the notes after them.", "values": {"sites": {"C1": {"Vzz_1e21_V_per_m2": 0.38, "asymmetry": 0.95}, "C2": {"Vzz_1e21_V_per_m2": 3.47, "asymmetry": 0.06}, "C3": {"Vzz_1e21_V_per_m2": -0.37, "asymmetry": 0.57}, "C4": {"Vzz_1e21_V_per_m2": 0.59, "asymmetry": 0.71}, "C5": {"Vzz_1e21_V_per_m2": -0.48, "asymmetry": 0.76}, "C6": {"Vzz_1e21_V_per_m2": 2.98, "asymmetry": 0.22}, "C7": {"Vzz_1e21_V_per_m2": 2.66, "asymmetry": 0.26}, "C8": {"Vzz_1e21_V_per_m2": -3.35, "asymmetry": 0.65}, "C9": {"Vzz_1e21_V_per_m2": -3.07, "asymmetry": 0.67}, "C10": {"Vzz_1e21_V_per_m2": 2.63, "asymmetry": 0.31}, "C11": {"Vzz_1e21_V_per_m2": -1.58, "asymmetry": 0.31}, "C12": {"Vzz_1e21_V_per_m2": -0.54, "asymmetry": 0.9}, "H1": {"Vzz_1e21_V_per_m2": 2.7, "asymmetry": 0.02, "isotope": "2H", "quadrupole_coupling_size_MHz": 0.186, "highest_NQR_line_MHz": 0.141}, "H2": {"Vzz_1e21_V_per_m2": 2.65, "asymmetry": 0.06, "isotope": "2H", "quadrupole_coupling_size_MHz": 0.183, "highest_NQR_line_MHz": 0.14}, "H3": {"Vzz_1e21_V_per_m2": 2.67, "asymmetry": 0.02, "isotope": "2H", "quadrupole_coupling_size_MHz": 0.184, "highest_NQR_line_MHz": 0.139}, "H4": {"Vzz_1e21_V_per_m2": 2.68, "asymmetry": 0.03, "isotope": "2H", "quadrupole_coupling_size_MHz": 0.185, "highest_NQR_line_MHz": 0.14}, "H5": {"Vzz_1e21_V_per_m2": 2.79, "asymmetry": 0.01, "isotope": "2H", "quadrupole_coupling_size_MHz": 0.193, "highest_NQR_line_MHz": 0.145}, "H6": {"Vzz_1e21_V_per_m2": 2.73, "asymmetry": 0.02, "isotope": "2H", "quadrupole_coupling_size_MHz": 0.189, "highest_NQR_line_MHz": 0.143}, "H7": {"Vzz_1e21_V_per_m2": 2.72, "asymmetry": 0.02, "isotope": "2H", "quadrupole_coupling_size_MHz": 0.188, "highest_NQR_line_MHz": 0.142}, "H8": {"Vzz_1e21_V_per_m2": 2.83, "asymmetry": 0.05, "isotope": "2H", "quadrupole_coupling_size_MHz": 0.196, "highest_NQR_line_MHz": 0.149}, "H9": {"Vzz_1e21_V_per_m2": 2.88, "asymmetry": 0.05, "isotope": "2H", "quadrupole_coupling_size_MHz": 0.199, "highest_NQR_line_MHz": 0.152}, "H10": {"Vzz_1e21_V_per_m2": 2.79, "asymmetry": 0.02, "isotope": "2H", "quadrupole_coupling_size_MHz": 0.193, "highest_NQR_line_MHz": 0.145}, "H11": {"Vzz_1e21_V_per_m2": 2.86, "asymmetry": 0.06, "isotope": "2H", "quadrupole_coupling_size_MHz": 0.198, "highest_NQR_line_MHz": 0.151}, "H12": {"Vzz_1e21_V_per_m2": 2.72, "asymmetry": 0.02, "isotope": "2H", "quadrupole_coupling_size_MHz": 0.188, "highest_NQR_line_MHz": 0.142}, "H13": {"Vzz_1e21_V_per_m2": 2.67, "asymmetry": 0.03, "isotope": "2H", "quadrupole_coupling_size_MHz": 0.184, "highest_NQR_line_MHz": 0.14}, "H14": {"Vzz_1e21_V_per_m2": 2.74, "asymmetry": 0.01, "isotope": "2H", "quadrupole_coupling_size_MHz": 0.189, "highest_NQR_line_MHz": 0.142}, "H15": {"Vzz_1e21_V_per_m2": 3.19, "asymmetry": 0.2, "isotope": "2H", "quadrupole_coupling_size_MHz": 0.22, "highest_NQR_line_MHz": 0.176}, "O1": {"Vzz_1e21_V_per_m2": 11.5, "asymmetry": 0.22, "isotope": "17O", "quadrupole_coupling_size_MHz": 7.13, "highest_NQR_line_MHz": 2.12}, "O2": {"Vzz_1e21_V_per_m2": 11.9, "asymmetry": 0.21, "isotope": "17O", "quadrupole_coupling_size_MHz": 7.34, "highest_NQR_line_MHz": 2.18}, "N": {"Vzz_1e21_V_per_m2": -10.1, "asymmetry": 0.39, "isotope": "14N", "quadrupole_coupling_size_MHz": 4.99, "highest_NQR_line_MHz": 4.23}, "S": {"Vzz_1e21_V_per_m2": 2.26, "asymmetry": 0.61, "isotope": "33S", "quadrupole_coupling_size_MHz": 3.78, "highest_NQR_line_MHz": 2.01}, "Cl1": {"Vzz_1e21_V_per_m2": 35.5, "asymmetry": 0.12, "Vzz_axis": "towards a neighbouring C", "isotope": "35Cl", "quadrupole_coupling_size_MHz": 70.2, "highest_NQR_line_MHz": 35.2}, "Cl2": {"Vzz_1e21_V_per_m2": 36.4, "asymmetry": 0.14, "Vzz_axis": "towards a neighbouring C", "isotope": "35Cl", "quadrupole_coupling_size_MHz": 71.9, "highest_NQR_line_MHz": 36.1}}}, "structure": {"cell": {"a": 17.308, "b": 10.327, "c": 8.165, "beta": 112.45}, "sites": [["C", "4a", 0, 0.0558, 0], ["C", "4a", 0.0233, 0.2337, 0.2254], ["C", "4a", 0.0802, 0.0954, 0.9768], ["C", "4a", 0.1052, 0.2692, 0.2061], ["C", "4a", 0.1426, 0.153, 0.148], ["C", "4a", 0.2077, 0.3142, 0.8427], ["C", "4a", 0.2136, 0.2214, 0.7253], ["C", "4a", 0.2794, 0.352, 0.9837], ["C", "4a", 0.2906, 0.1675, 0.7483], ["C", "4a", 0.3566, 0.2984, 1.0096], ["C", "4a", 0.3625, 0.2056, 0.8912], ["C", "4a", 0.4609, 0.3286, 0.5568], ["H", "4a", 0.0145, -0.0209, 0.1004], ["H", "4a", 0.0365, 0.1666, 0.3365], ["H", "4a", 0.0654, 0.1667, 0.8696], ["H", "4a", 0.092, 0.3465, 0.1069], ["H", "4a", 0.1083, 0.0123, 0.9372], ["H", "4a", 0.1489, 0.3093, 0.3313], ["H", "4a", 0.1603, 0.0787, 0.2516], ["H", "4a", 0.1475, 0.3564, 0.8227], ["H", "4a", 0.1578, 0.1918, 0.615], ["H", "4a", 0.2003, 0.1813, 0.1329], ["H", "4a", 0.4123, 0.3267, 0.1209], ["H", "4a", 0.4046, 0.3577, 0.5782], ["H", "4a", 0.4418, 0.2554, 0.4516], ["H", "4a", 0.4545, 0.4855, 0.3775], ["H", "4a", 0.4647, 0.0816, 0.6728], ["O", "4a", 0.0197, 0.2943, 0.583], ["O", "4a", 0.4508, -0.0036, 0.9551], ["N", "4a", 0.4886, 0.1485, 0.7712], ["S", "4a", 0.4621, 0.1334, 0.9367], ["Cl", "4a", 0.2718, 0.4672, 0.131], ["Cl", "4a", 0.2952, 0.055, 0.5957]], "relaxed_in": "r²SCAN+rVV10", "starting_structure": "a measured one from the Crystallography Open Database"}, "ground_state": {"method": "r²SCAN+rVV10", "program": "dft", "energy_above_hull_meV_per_atom": 223, "magnetic_order": "none"}, "notes_on_the_results": {"notes": ["By Löwdin's projections, Cl1's p orbital along the axis of Vzz holds 1.26 electrons, and the two across it 1.94 each on average; Cl2's p orbital along the axis of Vzz holds 1.26 electrons, and the two across it 1.93 each on average. These counts move charge from anions to cations, so they compare only between sites with like neighbours, and to about 0.03 electron. In our tests such counts followed large changes of a gradient, but not always those of about 10%.", "Where the asymmetry is near 1, Vzz's sign and axis say little.", "The remaining notes are on the crystal's structure and ground state.", "Its volume ends 6% smaller than in the measured structure from which it began. The calculation leaves out thermal and zero-point expansion."]}, "run_times": {"this_property": ["r²SCAN+rVV10 single point with electric field gradients (66 atoms, 60 k-points): 37 s on 16 vCPUs (Intel Xeon).", "r²SCAN+rVV10 single point (66 atoms, 60 k-points): 47 s on 16 vCPUs (AMD EPYC).", "Together these used 22 vCPU-minutes."]}}